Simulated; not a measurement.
{"step": "RhCl2* → RhCl* + Cl*", "covered_by": "Cl*, 4 in the cell, or 3.7 a nm²", "face": "Rh(211)", "about": "Part of a network of reactions for the thermal atomic layer deposition of Rh on itself. The slab was cut from the crystal at rev-vdW-DF2's lattice (a = 3.811 Å), and is 8.4 Å thick, with its lowest 50% of atoms held. It has (111) terraces three atoms wide, between (100) steps. In rev-vdW-DF2's tests of this slab with Cl, CO and an adatom, a finer k-mesh than the energies' moved an energy of adsorption by up to 0.02 eV (1.3%), a wider cell (where the site was the same) by 0.006 eV (0.4%), and more held layers by 0.03 eV (1.7%), where the percentages are of those energies' mean size. The clean slab has no moment in rev-vdW-DF2, but r²SCAN+rVV10 has a magnetic state that is 2 meV an atom lower, which isn't used.", "method": "Plane-wave PAW DFT in our DFT code. rev-vdW-DF2 made the structures and vibrations, from starts that learned potentials proposed, and r²SCAN+rVV10, optB88-vdW and RPBE are single points on those structures. optB88-vdW is close kin to rev-vdW-DF2, so their agreement shows little. RPBE has no dispersion, so it binds large fragments too weakly, to the slab and to each other. A star marks what is adsorbed. Energies are electronic, with no zero-point energy unless they say so. PET-MAD ran with D3 dispersion. The slab is Rh72, with its lowest 36 atoms held, in a cell of 1.07 nm² by 25 Å, with a dipole correction. Its k-mesh is 2×2 shifted for structures and 3×3 for energies, which are extrapolated from a Gaussian smearing of 0.2 eV. Each energy had a search for lower electronic states. rev-vdW-DF2's also tested for a magnet, and the other methods have spin only where it found one. In a bond or a structure the slab's atoms are marked (s) and the layer's (l), and z is from the slab's highest atom under the layer alone. Atoms count as bonded within 1.22 times the sum of their covalent radii plus 0.1 Å, and hollows of different stacking aren't told apart. Wavenumbers are with the slab held still, so by the reduced mass the stretch of a bond to one of its atoms is too low, by up to about half where that atom is much the lighter. The layer is held still too, so the stretch of a heavy atom's bond to one of its light atoms can be several times too low. The layer's copies are spectators, and whatever the equation names is added to them. Every structure has that same count, which stay whole on the slab but are arranged anew, and its energy is taken against the layer alone, as its own search arranged it, which needn't be the lowest way. What is added can squeeze the spectators into the rest of a small cell, which can cost more than on a wide face at this coverage. Only a metal atom that is added, bare or in a complex, may bond to spectators, and not if one of its ligands is their like. Any other bond to one counts as another species, and so as another step. Whether such a layer would form, or last at a process's temperature, isn't tested here. Each reactant and product is at its lowest found, in a cell of its own with the whole layer.", "the_layer_alone_in_rev-vdW-DF2": {"copies_by_their_bonds": {"Cl to 2 Rh": 3, "Cl to 3 Rh": 1}}, "search": "The learned potential PET-MAD began 18 scans and 40 guesses with the bonds half made, tried tops in 64 further arrangements of the spectators, and refined the lowest. DFT tried 3 of its lowest paths, and a lower one may exist. Moves between sites, of the spectators too, are taken to be faster than the step.", "known_errors": ["Against 15 barriers of small molecules on Ru, Rh, Ir and NiAl, derived from measurements (three are those of functionals that match molecular beams, one of them RPBE), the mean absolute error was 0.41 eV (46% of the mean size) in rev-vdW-DF2, 0.50 (55%) in r²SCAN+rVV10, 0.35 (39%) in optB88-vdW and 0.16 (18%) in RPBE. On average rev-vdW-DF2 put the 7 from the gas 0.56 eV (77%) too low, the 5 splittings on the surface 0.29 eV (31%) too low and the 3 recombinations 0.28 eV (22%) too high. In rev-vdW-DF2, 29 differences between them of over 0.2 eV (0.87 on average) were 58% off, and 86% had the right sign. So rev-vdW-DF2 missed our pass mark (0.2 eV and 25%, with differences under 50% off and 85% right in sign). RPBE met it. Trends between faces are barely tested. No measured case had a halogen, a precursor or a large ligand, or was on Mo or a silicide.", "In all 26 whole reactions that were checked against tabulated enthalpies (of metal halides, carbonyls and RuO₄), all four methods put the way from the gaseous precursor to the film too far uphill, by a mean 1.6 to 1.9 eV a molecule (47% to 57% of the mean size). Their spread doesn't show this error, and how it's shared among the steps is unknown.", "That check is of clean faces. Among spectators only two values were checked, water's binding among O on Ru and CO's barrier to burning among O on Rh (with 0.44 of a layer, against the measured 0.5), and the mean absolute error was 0.18 eV (20% of the mean size) in rev-vdW-DF2, 0.33 (37%) in r²SCAN+rVV10, 0.18 (21%) in optB88-vdW and 0.27 (30%) in RPBE. These are too few for a pass.", "A lower arrangement may exist. A fragment that is no step's reactant has seldom had such a start.", "Of 161 random states and tops on covered faces, a search twice as long from another seed found one lower by over 0.1 eV for 29 (18%), by 1.12 eV at most, and only a higher one for 25. It found one for 1 of the 2 that had none.", "In 14 random cases with no spin in the narrower cells, VASP's r²SCAN+rVV10 gave the saddles' heights over their two ends within 0.008 eV of this program's on average (1.0% of their mean size), and 0.04 eV at worst."], "outcome": "The top is a saddle that was converged on DFT's forces, with a negative curvature along its mode. DFT relaxations from its two sides gave the structures before and after it. Those could stop at 0.05 eV/Å, so either may be a shelf and no true minimum.", "top_above_the_reactants_eV": {"covered": {"rev-vdW-DF2": 0.32, "r²SCAN+rVV10": 0.27, "optB88-vdW": 0.34, "RPBE": 0.44, "range": "0.17 eV, 50% of their mean size (0.07 eV without RPBE)"}, "clean": {"rev-vdW-DF2": 0.14, "r²SCAN+rVV10": 0.13, "optB88-vdW": 0.15, "RPBE": 0.11}}, "top_above_the_products_eV": {"covered": {"rev-vdW-DF2": 0.29, "r²SCAN+rVV10": 0.29, "optB88-vdW": 0.32, "RPBE": 0.34, "range": "0.05 eV, 16% of their mean size (0.03 eV without RPBE)"}, "clean": {"rev-vdW-DF2": 0.5, "r²SCAN+rVV10": 0.49, "optB88-vdW": 0.5, "RPBE": 0.62}}, "reaction_energy_eV": {"covered": {"rev-vdW-DF2": 0.03, "r²SCAN+rVV10": -0.02, "optB88-vdW": 0.02, "RPBE": 0.1, "range": "0.12 eV, of values near zero (0.05 eV without RPBE)", "signs": "too near zero to tell"}, "clean": {"rev-vdW-DF2": -0.36, "r²SCAN+rVV10": -0.36, "optB88-vdW": -0.35, "RPBE": -0.51}}, "rise_of_the_top_from_the_clean_face_eV": {"rev-vdW-DF2": 0.7, "r²SCAN+rVV10": 0.71, "optB88-vdW": 0.69, "RPBE": 1.04, "range": "0.35 eV, 45% of their mean size (0.02 eV without RPBE)", "signs": "agree"}, "rates": {"about": "By transition-state theory, at kT/h over the highest in free energy of the top and the two sides, with no tunnelling, diffusion or count of equivalent paths. Where two fragments meet, a constant is per site, and is to be multiplied by both coverages. The adsorbate's atoms vibrate harmonically on a rigid slab, with imaginary modes and those under 50 cm⁻¹ raised to that, which understates the entropy of what is loosely bound. They leave out the layer's own vibrations and the entropy of its arrangements.", "°C": [200, 300, 400], "forward": {"rev-vdW-DF2_zero_point_change_to_the_top_eV": -0.01, "rev-vdW-DF2_prefactor_over_the_top_at_300_°C_per_s": "3.1e+12", "log10_rate_constant_per_s": {"rev-vdW-DF2": [9.2, 9.8, 10.2], "r²SCAN+rVV10": [9.7, 10.2, 10.6], "optB88-vdW": [9.0, 9.6, 10.1], "RPBE": [7.9, 8.7, 9.3], "range": [1.8, 1.5, 1.3], "range_without_RPBE": [0.7, 0.6, 0.5]}}, "backward": {"rev-vdW-DF2_zero_point_change_to_the_top_eV": -0.01, "rev-vdW-DF2_prefactor_over_the_top_at_300_°C_per_s": "4.9e+12", "log10_rate_constant_per_s": {"rev-vdW-DF2": [9.7, 10.2, 10.6], "r²SCAN+rVV10": [9.7, 10.2, 10.6], "optB88-vdW": [9.4, 10.0, 10.4], "RPBE": [9.2, 9.8, 10.2], "range": [0.5, 0.4, 0.4], "range_without_RPBE": [0.3, 0.2, 0.2]}}}, "in_rev-vdW-DF2": {"apart": {"RhCl2*": "Rh to 5 Rh; Cl to 1 Rh (×2)", "RhCl*": "Rh to 5 Rh; Cl to 1 Rh", "Cl*": "Cl to 2 Rh"}, "along_the_path": {"before": {"eV_against_the_top_on_the_structures_mesh": -0.19, "parting_Rh1–Cl2_Å": 2.41, "bonded": "Rh to 5 Rh; Cl to 2 Rh; Cl to 1 Rh"}, "top": {"eV_against_the_top_on_the_structures_mesh": 0.0, "parting_Rh1–Cl2_Å": 3.23, "bonded": "Rh to 5 Rh; Cl to 3 Rh; Cl to 1 Rh"}, "after": {"eV_against_the_top_on_the_structures_mesh": -0.01, "parting_Rh1–Cl2_Å": 3.49, "bonded": "Rh to 5 Rh; Cl to 3 Rh; Cl to 1 Rh"}}, "at_the_top": {"bonds_to_the_slab_Å": {"Rh1–Rh(s)": [2.56, 2.56, 2.6, 2.6, 2.72], "Cl2–Rh(s)": [2.4, 2.4, 2.83], "Cl3–Rh(s)": [2.46]}, "own_bonds_Å": {"Rh1–Cl3": 2.33}, "bader_charge_e": -0.58, "bader_charges_e": {"Rh1": 0.2, "Cl2": -0.38, "Cl3": -0.4}, "work_function_eV": {"the_layer_alone": 5.69, "with_it": 5.58}, "wavenumbers_cm-1": "42i 41 111 114 137 141 167 240 279", "to_the_nearest_spectators_Å": ["Cl3–Cl(l) 4.14", "Cl3–Cl(l) 4.14", "Cl3–Cl(l) 4.27"], "structure_Å": "Rh1 0.00 0.00 0.68; Cl2 -1.94 -2.37 1.72; Cl3 1.31 1.61 1.73; Rh(s) -1.01 0.94 -1.48; Rh(s) 1.12 -0.80 -1.48; Rh(s) 1.47 1.81 -0.72; Rh(s) -2.38 -0.78 -0.01; Rh(s) -0.29 -2.49 -0.01; Rh(s) -2.75 -3.37 -0.79; Cl(l) 4.60 -0.86 1.22; Cl(l) -1.76 4.33 1.22; Cl(l) 1.39 5.87 1.69"}}, "run_times": ["a search for a fragment's layers with the learned potential PET-MAD (90 atoms): 3,252 s on 16 vCPUs (AMD EPYC).", "anneals by molecular dynamics, and relaxations with a learned potential, and not DFT (76 atoms): 78 s on one shared H100.", "relaxations with a learned potential, and not DFT (76 atoms): 1 s on one shared H100.", "rev-vdW-DF2 relaxation of a slab in our DFT code, 4 runs (76 atoms): 85 to 148 s each on 16 vCPUs (AMD EPYC).", "rev-vdW-DF2 single point on a slab in our DFT code, with a search for lower electronic states, 3 runs (76 to 79 atoms): 54 to 505 s each on 16 vCPUs (AMD EPYC, Intel Xeon).", "a search for a fragment's poses with the learned potential PET-MAD (75 atoms): 397 s on 16 vCPUs (Intel Xeon).", "a search for a step's saddles with the learned potential PET-MAD, 2 runs (75 to 79 atoms): 463 to 774 s each on 16 vCPUs (AMD EPYC).", "a search for a fragment's poses among spectators with the learned potential PET-MAD (79 atoms): 343 s on 16 vCPUs (AMD EPYC).", "rev-vdW-DF2 search for a saddle and its ends in our DFT code, with the learned potential PET-MAD choosing the steps (79 atoms): 1,180 s on 16 vCPUs (Intel Xeon).", "r²SCAN+rVV10 single point on a slab in our DFT code, with a search for lower electronic states, 2 runs (76 to 79 atoms): 223 to 251 s each on 16 vCPUs (AMD EPYC, Intel Xeon).", "optB88-vdW single point on a slab in our DFT code, with a search for lower electronic states, 2 runs (76 to 79 atoms): 50 to 82 s each on 16 vCPUs (AMD EPYC).", "RPBE single point on a slab in our DFT code, with a search for lower electronic states, 2 runs (76 to 79 atoms): 57 to 151 s each on 16 vCPUs (AMD EPYC, Intel Xeon).", "rev-vdW-DF2 force constants of an adsorbate by finite differences in our DFT code (79 atoms): 261 s on 16 vCPUs (AMD EPYC)."]}